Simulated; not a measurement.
{"series": "Exchange of OiPr in M(OiPr)2 with H2O, in the gas", "what_changes": "the central atom, M", "about": "These values are gathered from the members' own records, and the series may have further members that aren't given here. A pair of members is compared in the methods that have both. The methods disagree on it if two put it in opposite orders, each by more than any stated margin, and it's otherwise too close to tell if one is within that margin. Signs are counted likewise. A percentage is null where the mean size is within the margin. Agreement between methods doesn't show that they're right.", "quantities": [{"quantity": "the reaction's enthalpy at 298 K, in kJ/mol", "methods_and_checks": ["Single points, in Gaussian bases, on PBE0-D3(BJ) structures, with shared vibrational and spin–orbit terms. CCSD(T) is in a triple-zeta basis, with MP2's correction to quadruple zeta. A member may never have been made. The check that follows covers only the members that are marked as within it. On 30 measured exchange enthalpies (nearly all the mean, per ligand, of replacing all of a centre's halides, methyls or hydrides with HF or water), ωB97M-V is off by a mean of 5 kJ/mol (11%), and passes the marks that were set beforehand."], "members": [{"member": "Mg(OiPr)2", "ωB97M-V": 0.2, "PBE0-D3(BJ)": 2.3, "r²SCAN-D4": 1.4, "ωB97M(2)": 1.2, "CCSD(T)": 4.4}, {"member": "Zn(OiPr)2", "ωB97M-V": 0.3, "PBE0-D3(BJ)": 1.5, "r²SCAN-D4": 2.6, "ωB97M(2)": 2.3, "CCSD(T)": 7.7}, {"member": "Se(OiPr)2", "ωB97M-V": 16.5, "PBE0-D3(BJ)": 15.7, "r²SCAN-D4": 16.5, "ωB97M(2)": 19.9, "CCSD(T)": 21.8}, {"member": "Te(OiPr)2", "ωB97M-V": 12.9, "PBE0-D3(BJ)": 12.7, "r²SCAN-D4": 12.3, "ωB97M(2)": 16.1, "CCSD(T)": 18.3}], "agreement": {"margin": 4.0, "all methods": {"on_each_member's_sign": {"agree": 2, "disagree": 0, "too_close_to_tell": 2}, "on_each_pair's_order": {"agree": 4, "disagree": 0, "too_close_to_tell": 2}}, "PBE0-D3(BJ) against ωB97M-V": {"on_each_member's_sign": {"agree": 2, "disagree": 0, "too_close_to_tell": 2}, "on_each_pair's_order": {"agree": 4, "disagree": 0, "too_close_to_tell": 2}, "mean_difference": 0.575, "mean_absolute_difference_as_percent_of_the_mean_size": 14.4, "mean_absolute_difference_in_changes_between_members_as_percent_of_their_mean_size": 16.4}, "r²SCAN-D4 against ωB97M-V": {"on_each_member's_sign": {"agree": 2, "disagree": 0, "too_close_to_tell": 2}, "on_each_pair's_order": {"agree": 4, "disagree": 0, "too_close_to_tell": 2}, "mean_difference": 0.725, "mean_absolute_difference_as_percent_of_the_mean_size": 13.7, "mean_absolute_difference_in_changes_between_members_as_percent_of_their_mean_size": 16.1}, "ωB97M(2) against ωB97M-V": {"on_each_member's_sign": {"agree": 2, "disagree": 0, "too_close_to_tell": 2}, "on_each_pair's_order": {"agree": 4, "disagree": 0, "too_close_to_tell": 2}, "mean_difference": 2.4, "mean_absolute_difference_as_percent_of_the_mean_size": 32.1, "mean_absolute_difference_in_changes_between_members_as_percent_of_their_mean_size": 13.7}, "CCSD(T) against ωB97M-V": {"on_each_member's_sign": {"agree": 2, "disagree": 0, "too_close_to_tell": 2}, "on_each_pair's_order": {"agree": 4, "disagree": 0, "too_close_to_tell": 2}, "mean_difference": 5.58, "mean_absolute_difference_as_percent_of_the_mean_size": 74.6, "mean_absolute_difference_in_changes_between_members_as_percent_of_their_mean_size": 15.8}}}, {"quantity": "the saddle point's enthalpy over the separate reactants at 298 K, in kJ/mol", "methods_and_checks": ["Single points, in Gaussian bases, on PBE0-D3(BJ) structures, with shared vibrational and spin–orbit terms. CCSD(T) is in a triple-zeta basis, with MP2's correction to quadruple zeta. A member may never have been made. The check that follows covers only the members that are marked as within it. A check on 9 measured activation energies (of β-hydride elimination from alkyls of B, Al and Ga, and of the decay of SiH4, Si2H6 and GeH4) missed its marks, as only 5 gave a saddle in PBE0. With ωB97M-V added for such saddles, 9 of the same cases give one, and ωB97M-V is off by a mean of 10 kJ/mol (6.3%), and most on Si2H6, whose saddle lies under its products. Its changes between like molecules are 83% off, and too few are clear for a verdict. Any complex of the two reactants isn't calculated here. Where a Lewis acid meets a base such as NH3 or H2O, the barrier from their complex can be higher by 100 kJ/mol or more."], "members": [{"member": "Mg(OiPr)2", "note": "The saddle lies below the separate reactants, which first bind to each other. In enthalpy the saddle lies below the separate products, so parting those takes more than this barrier.", "ωB97M-V": -80.6, "PBE0-D3(BJ)": -88.9, "r²SCAN-D4": -93.8, "ωB97M(2)": -79.5, "CCSD(T)": -79.7}, {"member": "Zn(OiPr)2", "note": "The saddle lies below the separate reactants, which first bind to each other. In enthalpy the saddle lies below the separate products, so parting those takes more than this barrier.", "ωB97M-V": -23.1, "PBE0-D3(BJ)": -27.0, "r²SCAN-D4": -29.6, "ωB97M(2)": -19.5, "CCSD(T)": -26.4}, {"member": "Se(OiPr)2", "ωB97M-V": 118.9, "PBE0-D3(BJ)": 111.7, "r²SCAN-D4": 99.1, "ωB97M(2)": 122.4, "CCSD(T)": 126.0}, {"member": "Te(OiPr)2", "ωB97M-V": 59.2, "PBE0-D3(BJ)": 51.8, "r²SCAN-D4": 43.7, "ωB97M(2)": 62.7, "CCSD(T)": 64.0}], "agreement": {"margin": 4.0, "all methods": {"on_each_member's_sign": {"agree": 4, "disagree": 0}, "on_each_pair's_order": {"agree": 6, "disagree": 0}}, "PBE0-D3(BJ) against ωB97M-V": {"on_each_member's_sign": {"agree": 4, "disagree": 0}, "on_each_pair's_order": {"agree": 6, "disagree": 0}, "mean_difference": -6.7, "mean_absolute_difference_as_percent_of_the_mean_size": 9.5, "mean_absolute_difference_in_changes_between_members_as_percent_of_their_mean_size": 2.0}, "r²SCAN-D4 against ωB97M-V": {"on_each_member's_sign": {"agree": 4, "disagree": 0}, "on_each_pair's_order": {"agree": 6, "disagree": 0}, "mean_difference": -13.8, "mean_absolute_difference_as_percent_of_the_mean_size": 19.5, "mean_absolute_difference_in_changes_between_members_as_percent_of_their_mean_size": 6.2}, "ωB97M(2) against ωB97M-V": {"on_each_member's_sign": {"agree": 4, "disagree": 0}, "on_each_pair's_order": {"agree": 6, "disagree": 0}, "mean_difference": 2.92, "mean_absolute_difference_as_percent_of_the_mean_size": 4.2, "mean_absolute_difference_in_changes_between_members_as_percent_of_their_mean_size": 1.1}, "CCSD(T) against ωB97M-V": {"on_each_member's_sign": {"agree": 4, "disagree": 0}, "on_each_pair's_order": {"agree": 6, "disagree": 0}, "mean_difference": 2.37, "mean_absolute_difference_as_percent_of_the_mean_size": 5.7, "mean_absolute_difference_in_changes_between_members_as_percent_of_their_mean_size": 5.2}}}]}